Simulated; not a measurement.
{"step": "C2H2* → 2 CH*", "covered_by": "Si*, 24 in the cell, or 17.7 a nm²", "face": "Mo₃Si(110)", "about": "Part of a network of reactions for the thermal atomic layer deposition of Mo3Si on itself. The slab was cut from the crystal at rev-vdW-DF2's lattice (a = 4.891 Å), and is 6.7 Å thick, with its lowest 44% of atoms held and Si outermost. In rev-vdW-DF2 it had the lowest surface energy of 15 endings of 5 low-index faces that aren't polar, each in its smallest cell, at chemical potentials midway between those of the film's equilibria with its two neighbouring solids. In rev-vdW-DF2's tests of this slab with Cl, CO and an adatom, a finer k-mesh than the energies' moved an energy of adsorption by up to 0.008 eV (0.5%), a wider cell (where the site was the same) by 0.005 eV (0.3%), and more held layers by 0.05 eV (3.1%), where the percentages are of those energies' mean size.", "method": "Plane-wave PAW DFT in our DFT code. rev-vdW-DF2 made the structures and vibrations, from starts that learned potentials proposed, and r²SCAN+rVV10, optB88-vdW and RPBE are single points on those structures. optB88-vdW is close kin to rev-vdW-DF2, so their agreement shows little. RPBE has no dispersion, so it binds large fragments too weakly, to the slab and to each other. A star marks what is adsorbed. Energies are electronic, with no zero-point energy unless they say so. PET-MAD ran with D3 dispersion. The slab is Mo48Si24, with its lowest 32 atoms held, in a cell of 1.35 nm² by 25 Å, with a dipole correction. Its k-mesh is 2×2 shifted for structures and 3×3 shifted for energies, which are extrapolated from a Gaussian smearing of 0.2 eV. Each energy had a search for lower electronic states. rev-vdW-DF2's also tested for a magnet, and the other methods have spin only where it found one. In a bond or a structure the slab's atoms are marked (s) and the layer's (l), and z is from the slab's highest atom under the layer alone. Atoms count as bonded within 1.22 times the sum of their covalent radii plus 0.1 Å, and hollows of different stacking aren't told apart. Wavenumbers are with the slab held still, so by the reduced mass the stretch of a bond to one of its atoms is too low, by up to about half where that atom is much the lighter. The layer is held still too, so the stretch of a heavy atom's bond to one of its light atoms can be several times too low. The layer serves as the surface. Its atoms stay near their places in the lowest arrangement found in which all touch the slab, and none of the slab's moves by over about 1.8 Å. Each energy is taken against that layer alone. Whatever the equation names is added to the whole layer. Whether such a layer would form, or last at a process's temperature, isn't tested here. Each reactant and product is at its lowest found, in a cell of its own with the whole layer.", "the_layer_alone_in_rev-vdW-DF2": {"copies_by_their_bonds": {"Si to 1 Si": 7, "Si to 3 Mo and 2 Si": 5, "Si to 2 Mo and 2 Si": 4, "Si to 1 Mo": 3, "Si to 2 Mo and 1 Si": 2, "Si to 3 Mo and 1 Si": 2, "Si to 3 Mo and 3 Si": 1}, "contacts_of_bonding_length_between_copies": {"Si–Si": 40}}, "search": "The learned potential PET-MAD began 18 scans and 40 guesses with the bonds half made, and refined the lowest. DFT tried 2 of its lowest paths, and a lower one may exist. Moves between sites are taken to be faster than the step.", "known_errors": ["Against 15 barriers of small molecules on Ru, Rh, Ir and NiAl, derived from measurements (three are those of functionals that match molecular beams, one of them RPBE), the mean absolute error was 0.41 eV (46% of the mean size) in rev-vdW-DF2, 0.50 (55%) in r²SCAN+rVV10, 0.35 (39%) in optB88-vdW and 0.16 (18%) in RPBE. On average rev-vdW-DF2 put the 7 from the gas 0.56 eV (77%) too low, the 5 splittings on the surface 0.29 eV (31%) too low and the 3 recombinations 0.28 eV (22%) too high. In rev-vdW-DF2, 29 differences between them of over 0.2 eV (0.87 on average) were 58% off, and 86% had the right sign. So rev-vdW-DF2 missed our pass mark (0.2 eV and 25%, with differences under 50% off and 85% right in sign). RPBE met it. Trends between faces are barely tested. No measured case had a halogen, a precursor or a large ligand, or was on Mo or a silicide.", "That check is of clean faces. Among spectators only two values were checked, water's binding among O on Ru and CO's barrier to burning among O on Rh (with 0.44 of a layer, against the measured 0.5), and the mean absolute error was 0.18 eV (20% of the mean size) in rev-vdW-DF2, 0.33 (37%) in r²SCAN+rVV10, 0.18 (21%) in optB88-vdW and 0.27 (30%) in RPBE. These are too few for a pass.", "A lower arrangement may exist. A fragment that is no step's reactant has seldom had such a start.", "Of 161 random states and tops on covered faces, a search twice as long from another seed found one lower by over 0.1 eV for 29 (18%), by 1.12 eV at most, and only a higher one for 25. It found one for 1 of the 2 that had none.", "In 14 random cases with no spin in the narrower cells, VASP's r²SCAN+rVV10 gave the saddles' heights over their two ends within 0.008 eV of this program's on average (1.0% of their mean size), and 0.04 eV at worst."], "outcome": "The top is a saddle that was converged on DFT's forces, with a negative curvature along its mode. DFT relaxations from its two sides gave the structures before and after it. Those could stop at 0.05 eV/Å, so either may be a shelf and no true minimum.", "top_above_the_reactants_eV": {"covered": {"rev-vdW-DF2": 1.46, "r²SCAN+rVV10": 1.42, "optB88-vdW": 1.37, "RPBE": 1.62, "range": "0.25 eV, 17% of their mean size (0.09 eV without RPBE)"}, "clean": {"rev-vdW-DF2": 0.96, "r²SCAN+rVV10": 1.06, "optB88-vdW": 1.02, "RPBE": 1.04}}, "top_above_the_free_molecule_eV": {"covered": {"rev-vdW-DF2": -0.92, "r²SCAN+rVV10": -1.25, "optB88-vdW": -0.98, "RPBE": -0.27, "range": "0.98 eV, 115% of their mean size (0.33 eV without RPBE)", "signs": "agree"}, "clean": {"rev-vdW-DF2": -1.34, "r²SCAN+rVV10": -1.35, "optB88-vdW": -1.18, "RPBE": -0.61}}, "top_above_the_products_eV": {"covered": {"rev-vdW-DF2": 1.7, "r²SCAN+rVV10": 1.84, "optB88-vdW": 1.58, "RPBE": 1.98, "range": "0.40 eV, 23% of their mean size (0.26 eV without RPBE)"}, "clean": {"rev-vdW-DF2": 0.58, "r²SCAN+rVV10": 0.61, "optB88-vdW": 0.62, "RPBE": 0.59}}, "reaction_energy_eV": {"covered": {"rev-vdW-DF2": -0.24, "r²SCAN+rVV10": -0.43, "optB88-vdW": -0.21, "RPBE": -0.36, "range": "0.22 eV, 71% of their mean size (0.22 eV without RPBE)", "signs": "agree"}, "clean": {"rev-vdW-DF2": 0.38, "r²SCAN+rVV10": 0.45, "optB88-vdW": 0.4, "RPBE": 0.45}}, "rise_of_the_top_from_the_clean_face_eV": {"rev-vdW-DF2": 0.42, "r²SCAN+rVV10": 0.1, "optB88-vdW": 0.2, "RPBE": 0.34, "range": "0.32 eV, 121% of their mean size (0.32 eV without RPBE)", "signs": "agree"}, "rates": {"about": "By transition-state theory, at kT/h over the highest in free energy of the top and the two sides, with no tunnelling, diffusion or count of equivalent paths. Where two fragments meet, a constant is per site, and is to be multiplied by both coverages. The adsorbate's atoms vibrate harmonically on a rigid slab, with imaginary modes and those under 50 cm⁻¹ raised to that, which understates the entropy of what is loosely bound. They leave out the layer's own vibrations and the entropy of its arrangements.", "°C": [200, 300, 400], "forward": {"rev-vdW-DF2_zero_point_change_to_the_top_eV": -0.1, "rev-vdW-DF2_prefactor_over_the_top_at_300_°C_per_s": "5.6e+12", "log10_rate_constant_per_s": {"rev-vdW-DF2": [-1.8, 0.8, 2.7], "r²SCAN+rVV10": [-1.3, 1.2, 3.0], "optB88-vdW": [-0.8, 1.6, 3.4], "RPBE": [-3.5, -0.6, 1.5], "range": [2.7, 2.2, 1.9], "range_without_RPBE": [1.0, 0.8, 0.7]}}, "backward": {"rev-vdW-DF2_zero_point_change_to_the_top_eV": -0.05, "rev-vdW-DF2_prefactor_over_the_top_at_300_°C_per_s": "1.7e+13", "log10_rate_constant_per_s": {"rev-vdW-DF2": [-4.4, -1.2, 1.0], "r²SCAN+rVV10": [-5.9, -2.5, -0.1], "optB88-vdW": [-3.1, -0.2, 1.8], "RPBE": [-7.4, -3.7, -1.2], "range": [4.3, 3.5, 3.0], "range_without_RPBE": [2.8, 2.3, 1.9]}}, "from_the_gas": {"about": "Of an ideal gas that is trapped at every collision, and then either leaves or takes this step, on 15 sites a nm².", "collisions_per_site_and_s_at_10_Pa": [16000.0, 14000.0, 13000.0], "log10_chance_per_collision": {"rev-vdW-DF2": [0.0, 0.0, 0.0], "r²SCAN+rVV10": [0.0, 0.0, 0.0], "optB88-vdW": [0.0, 0.0, 0.0], "RPBE": [-1.2, -1.6, -1.9], "range": [1.2, 1.6, 1.9], "range_without_RPBE": [0.0, 0.0, 0.0]}}}, "in_rev-vdW-DF2": {"apart": {"C2H2*": "C to 1 Si (×2)", "CH*": "C to 3 Si"}, "along_the_path": {"before": {"eV_against_the_top_on_the_structures_mesh": -1.41, "parting_C1–C3_Å": 1.57, "bonded": "C to 2 Si (×2)"}, "top": {"eV_against_the_top_on_the_structures_mesh": 0.0, "parting_C1–C3_Å": 2.76, "bonded": "C to 2 Si (×2)"}, "after": {"eV_against_the_top_on_the_structures_mesh": -0.1, "parting_C1–C3_Å": 3.36, "bonded": "C to 2 Si (×2)"}}, "at_the_top": {"bonds_to_the_slab_Å": {"C1–Si(l)": [1.8, 1.84], "C3–Si(l)": [1.8, 1.84]}, "own_bonds_Å": {"C1–H2": 1.09, "C3–H4": 1.1}, "bader_charge_e": -3.07, "bader_charges_e": {"C1": -1.6, "H2": 0.07, "C3": -1.61, "H4": 0.07}, "work_function_eV": {"the_layer_alone": 4.65, "with_it": 4.51}, "wavenumbers_cm-1": "158i 196 441 478 548 556 696 702 904 914 3047 3065", "structure_Å": "C1 0.00 0.00 3.19; H2 -0.24 -0.01 4.25; C3 1.51 2.29 3.46; H4 1.52 2.56 4.53; Si(l) -1.00 1.03 2.04; Si(l) 1.00 -1.25 2.37; Si(l) 0.23 2.99 2.33; Si(l) 3.01 1.72 2.65"}}, "doubts": ["Some of these results are doubtful; see the notes after them."], "notes_on_the_results": {"doubts": ["CH* moves distant atoms of the slab or the layer by up to 1.14 Å, so its energy may include a change of the face itself.", "In rev-vdW-DF2 1 of 2 starts of CH* didn't stay as they were. The lowest of those moved an atom of the surface by 1.6 Å, 0.15 eV below the given state, which may be short-lived.", "The top moves distant atoms of the slab or the layer by up to 0.65 Å, so its energy may include a change of the face itself.", "In rev-vdW-DF2 the minimum just after the top is shallow, and lies about 1.60 eV above the products' own states. The way on from there wasn't followed, so the barrier may be too low."]}, "run_times": ["a search for a fragment's layers with the learned potential PET-MAD (104 atoms): 2,033 s on 16 vCPUs (AMD EPYC).", "anneals by molecular dynamics, and relaxations with a learned potential, and not DFT (96 atoms): 96 s on one shared H100.", "relaxations with a learned potential, and not DFT (96 atoms): 3 s on one shared H100.", "rev-vdW-DF2 relaxation of a slab in our DFT code, 5 runs (96 atoms): 106 to 278 s each on 16 vCPUs (AMD EPYC, Intel Xeon).", "rev-vdW-DF2 single point on a slab in our DFT code, with a search for lower electronic states, 4 runs (96 to 100 atoms): 51 to 782 s each on 16 vCPUs (AMD EPYC, Intel Xeon).", "a search for a fragment's poses with the learned potential PET-MAD (100 atoms): 236 s on 16 vCPUs (Intel Xeon).", "a search for a step's saddles with the learned potential PET-MAD, 2 runs (100 atoms): 1,497 to 2,582 s each on 16 vCPUs (Intel Xeon).", "rev-vdW-DF2 search for a saddle and its ends in our DFT code, with the learned potential PET-MAD choosing the steps (100 atoms): 2,341 s on 16 vCPUs (Intel Xeon).", "r²SCAN+rVV10 single point on a slab in our DFT code, with a search for lower electronic states, 2 runs (96 to 100 atoms): 247 to 280 s each on 16 vCPUs (AMD EPYC, Intel Xeon).", "optB88-vdW single point on a slab in our DFT code, with a search for lower electronic states, 2 runs (96 to 100 atoms): 88 to 142 s each on 16 vCPUs (AMD EPYC, Intel Xeon).", "RPBE single point on a slab in our DFT code, with a search for lower electronic states, 2 runs (96 to 100 atoms): 58 to 63 s each on 16 vCPUs (AMD EPYC, Intel Xeon).", "rev-vdW-DF2 force constants of an adsorbate by finite differences in our DFT code (100 atoms): 866 s on 16 vCPUs (Intel Xeon)."]}